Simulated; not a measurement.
{"formula": "KLiSnAs2", "space_group": "C2/m", "property": "refractive index and optical absorption", "method": {"name": "r²SCAN+rVV10 by independent particles, moved to HSE06's gap, without excitons, local fields, phonons or spin–orbit coupling", "program": "dft", "known_error": "In our tests on 54 crystals with direct gaps over 1.2 eV, it missed the refractive index measured below the gap by 3% on average, while Abbe numbers were about a quarter too high, and absorption near the edge was often only half the measured."}, "caution": "Some of these results are doubtful; see the notes after them.", "structure": {"cell": {"a": 13.636, "b": 4.244, "c": 9.688, "beta": 100.1}, "sites": [["K", "4i", 0.1446, 0, 0.1692], ["Li", "4i", 0.1843, 0, 0.5647], ["Sn", "4i", 0.4384, 0, 0.3248], ["As", "4i", 0.1334, 0, 0.8246], ["As", "4i", 0.3728, 0, 0.5685]], "relaxed_in": "r²SCAN+rVV10", "starting_structure": "a calculated one from the Alexandria database"}, "values": {"refractive_index_at_long_wavelengths": 2.97, "electronic_permittivity": 8.85, "refractive_index_at_589_nm": 3.08, "refractive_index_at_589_nm_by_polarisation": {"at 11° from c": 2.95, "along b": 3.04, "at 21° from a": 3.25}, "birefringence_at_long_wavelengths": 0.557, "birefringence_at_589_nm": 0.301, "abbe_number": null, "onset_of_direct_absorption_at_1_per_μm_eV": 0.67, "onset_above_band_gap_eV": 0.08, "onset_of_direct_absorption_at_10_per_μm_eV": 2.37, "direct_absorption_at_589_nm_per_μm": 6.5, "efficiency_of_an_ideal_solar_cell_0.5_μm_thick_by_direct_absorption_percent": 17.7}, "ground_state": {"method": "r²SCAN+rVV10", "program": "dft", "energy_above_hull_meV_per_atom": 14, "magnetic_order": "none"}, "notes_on_the_results": {"notes": ["Every transition is moved up by 0.33 eV, which makes the least direct gap 0.64 eV, as in HSE06. The band gap in HSE06 is 0.60 eV, and without phonons nothing is absorbed between the two.", "The transition across r²SCAN+rVV10's least direct gap, at Γ, is allowed: its Kane energy 2|p|²/m is 1.20 eV, as a mean over polarisations.", "Some polarisation reaches 1 per μm at 0.64 eV, and at 1.36 eV all of them do, a spread of 0.72 eV. The first polarisation lies along b and the last at 11° from c, 90° apart.", "Up to 8 eV, the mean ε₂, smoothed by 0.1 eV, has peaks of 2.4 at 0.9 eV, 9.6 at 3.4 eV, 12 at 4.4 eV and 10 at 5.5 eV.", "Light of 589 nm lies above the direct gap, so the index there is the real part of a complex one, which we haven't tested and which can change fast with the wavelength. The mean index rises by 0.2496 from 656 to 486 nm, for an Abbe number of 8.3, which doesn't count, since the crystal absorbs at or near those wavelengths.", "Sunlight (AM1.5G) offers 62.3 mA/cm² above the band gap of 0.60 eV, of which a film 500 nm thick on a mirror, with no reflection at its front, absorbs 58.7. With only the radiative loss of a perfect absorber with that gap, a film's efficiency would be 17.7%. That is as uncertain as the absorption near the edge.", "The shift exceeds the gap that it corrects, so the strength of the absorption near the edge is uncertain.", "Spin–orbit coupling, which is left out, narrows the least direct gap by 0.05 eV, and may move the onsets by as much.", "The onsets share the error of HSE06's gap. In our tests on 27 semiconductors to which it gave under 1 eV, HSE06 missed the measured gap by 0.2 eV on average.", "The remaining notes are on the crystal's structure and ground state.", "In r²SCAN+rVV10, a gap as narrow as this crystal's is often half the real one, or less."]}, "run_times": {"this_property": ["HSE06 single point with band energies, 2 runs (10 atoms, 60 k-points): 12 s (bands at 5 k-points) and 36 s (bands at 4 k-points) on 16 vCPUs.", "r²SCAN+rVV10 single point with independent-particle optics (10 atoms, 120 k-points, 60-point k-mesh for the optics, 106 bands, k·p interpolation between the k-points): 71 s on 4 vCPUs (Intel Xeon).", "r²SCAN+rVV10 single point with independent-particle optics (10 atoms, 120 k-points, 1 k-point for the optics, 14 empty bands): 41 s on 4 vCPUs (Intel Xeon).", "Together these used 20 vCPU-minutes."]}}